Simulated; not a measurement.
{"formula": "YCuSnSe3", "space_group": "P2_1/m", "property": "refractive index and optical absorption", "method": {"name": "r²SCAN by independent particles, moved to HSE06's gap, without excitons, local fields, phonons or spin–orbit coupling", "program": "dft", "known_error": "In our tests on 54 crystals with direct gaps over 1.2 eV, it missed the refractive index measured below the gap by 3% on average, while Abbe numbers were about a quarter too high, and absorption near the edge was often only half the measured."}, "notes": ["The onsets share the error of HSE06's gap. In our tests on 80 compounds of Cu or Ag, HSE06 missed the measured gap by 0.35 eV on average, and was usually too narrow.", "Coordinates of k are in the reciprocal axes of the conventional cell.", "The remaining notes are on the crystal's structure and ground state.", "r²SCAN puts Cu's and Ag's filled d levels too high, so such a compound's gap is typically 0.6 to 1.1 eV too narrow, and can close."], "caution": "Some of these results are doubtful; see the notes after them.", "values": {"refractive_index_at_long_wavelengths": 2.96, "electronic_permittivity": 8.78, "refractive_index_at_589_nm": 3.37, "refractive_index_at_589_nm_by_polarisation": {"along b": 3.33, "at 5° from a": 3.38, "nearly perpendicular to the ab plane": 3.42}, "birefringence_at_long_wavelengths": 0.061, "birefringence_at_589_nm": 0.089, "abbe_number": null, "onset_of_direct_absorption_at_1_per_μm_eV": 2.36, "onset_above_band_gap_eV": 0.51, "onset_of_direct_absorption_at_10_per_μm_eV": 2.85, "direct_absorption_at_589_nm_per_μm": 0, "efficiency_of_an_ideal_solar_cell_0.5_μm_thick_by_direct_absorption_percent": 12.1}, "structure": {"cell": {"a": 4.146, "b": 10.649, "c": 6.991, "beta": 106.7}, "sites": [["Y", "2a", 0, 0, 0], ["Cu", "2e", 0.4377, 0.25, 0.9417], ["Sn", "2e", 0.6023, 0.25, 0.5153], ["Se", "2e", 0.0638, 0.25, 0.158], ["Se", "4f", 0.3651, 0.0658, 0.724]], "relaxed_in": "r²SCAN", "starting_structure": "a calculated one from the Alexandria database"}, "ground_state": {"method": "r²SCAN", "program": "dft", "energy_above_hull_meV_per_atom": 31, "magnetic_order": "none"}, "notes_on_the_results": {"notes": ["Every transition is moved up by 0.55 eV, which makes the least direct gap 2.13 eV, as in HSE06. The band gap in HSE06 is 1.85 eV, and without phonons nothing is absorbed between the two.", "The transition across r²SCAN's least direct gap, at the zone-boundary point k = (0, 0, 0.5), is weak: its Kane energy 2|p|²/m is 0.07 eV, as a mean over polarisations. The first transition at that point whose mean Kane energy is 1 eV or more lies 0.78 eV higher.", "Some polarisation reaches 1 per μm at 2.34 eV, and at 2.52 eV all of them do, a spread of 0.19 eV. The first polarisation lies nearly perpendicular to the bc plane and the last along b, 90° apart.", "Up to 9 eV, the mean ε₂, smoothed by 0.1 eV, has a peak of 16 at 3.6 eV.", "The mean index rises by 0.4582 from 656 to 486 nm, for an Abbe number of 5.2, which doesn't count, since the crystal absorbs at or near those wavelengths.", "Sunlight (AM1.5G) offers 18.3 mA/cm² above the band gap of 1.85 eV, of which a film 500 nm thick on a mirror, with no reflection at its front, absorbs 8.6 by direct transitions. With only the radiative loss of a perfect absorber with that gap, a film's efficiency would be 12.1%.", "Spin–orbit coupling, which is left out, narrows the least direct gap by 0.07 eV, and may move the onsets by as much. The absorption at 589 nm could then be much stronger."]}, "run_times": {"this_property": ["HSE06 single point with band energies (12 atoms, 56 k-points, bands at 7 k-points): 38 s on 16 vCPUs (AMD EPYC).", "r²SCAN single point with independent-particle optics (12 atoms, 56 k-points, 157 bands, k·p interpolation between the k-points): 83 s on 4 vCPUs (AMD EPYC).", "r²SCAN single point with independent-particle optics (12 atoms, 56 k-points, 1 k-point for the optics, 32 empty bands): 20 s on 4 vCPUs (AMD EPYC).", "Together these used 17 vCPU-minutes."]}}